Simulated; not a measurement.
{"formula": "CrRh4Pt4", "space_group": "I4/mmm", "property": "optical response and colour of a metal", "method": {"name": "r²SCAN", "program": "dft", "known_error": "In our tests on 21 metals, its reflectance near 633 nm missed the measured one by 4 percentage points in the median, but by 19 to 28 in copper, TiN and AuAl₂, and in an earlier test by 38 in VN."}, "notes": ["The spectrum is that of independent particles, without local fields or spin–orbit coupling. The free electrons' damping isn't calculated, but taken as 0.1 eV. The transitions between bands are smeared by 0.1 eV, and their lifetimes, which would smooth peaks and dips, are left out.", "A reflectance is a flat surface's at normal incidence, and the colour is that of its mirror reflection in daylight. They and ε are means over polarisations. The film is free-standing and has that mean ε, and the sunlight is AM1.5G. The sphere is far smaller than the wavelength, and a value for a range is a mean over photon energy.", "These are the figures of the magnetic order that is given, and can change much with that order. The plasma energy and colour can be far off if the moments are false.", "The lowest plasmon is taken as the first energy at which ε₁ rises through zero with an ε₂ under 2, or under 5 if that zero is sharp.", "The remaining notes are on the crystal's structure and ground state.", "r²SCAN puts the magnetic metals Cr, Fe and Co too low in energy beside many of their compounds, so one that has been made can seem unstable, most of all where that element is among its competing phases.", "r²SCAN can give a metal moments that are too large, or that the real one lacks, and can choose the wrong order."], "structure": {"cell": {"a": 8.18, "c": 3.852}, "sites": [["Cr", "2a", 0, 0, 0], ["Rh", "8h", 0.3381, 0.3381, 0], ["Pt", "8i", 0.3255, 0, 0]], "relaxed_in": "r²SCAN", "starting_structure": "a calculated one, made by putting other elements into a structure from the Materials Project or the Crystallography Open Database and relaxing it with the learned potential PET-OMat"}, "values": {"unscreened_plasma_energy_of_free_electrons_eV": 6.19, "least_unscreened_plasma_energy_over_polarisations_eV": 6.02, "polarisation_of_plasmon_and_onset": "none, as they are those of the mean ε", "lowest_plasmon_eV": null, "interband_onset_eV": null, "reflectance_percent": {"450 nm": 70, "550 nm": 72, "633 nm": 74, "650 nm": 74}, "permittivity_at_633_nm": {"ε1": -20, "ε2": 31}, "interband_ε2": {"0.5 eV": 177, "0.75 eV": 90, "1 eV": 65, "1.25 eV": 48, "1.5 eV": 39, "2 eV": 30, "3 eV": 18, "5 eV": 4.6}, "plasmonic_quality_−ε1/ε2_at_633_nm": 0.66, "colour_CIELAB": {"L*": 88, "a*": 1, "b*": 1, "C*": 2}, "sunlight_absorbed_by_an_opaque_piece_percent": 23, "daylight_through_a_10_nm_film_percent": 13, "width_of_hyperbolic_range_eV": 0.0, "absorption_of_a_small_sphere_in_water_um2_per_um3": {"400 to 700 nm": 8.6, "700 to 1350 nm": 2.2}, "mean_interband_ε2_from_800_to_2500_nm": 74}, "ground_state": {"method": "r²SCAN", "program": "dft", "energy_above_hull_meV_per_atom": 4, "magnetic_order": "ferrimagnetic"}, "notes_on_the_results": {"notes": ["The free electrons' plasma energy is 6.19 eV (6.0 across c and 6.5 along c). The mean ε₁ first rises through zero at 8.83 eV, but with an ε₂ of 2.6 that is too damped to count as a plasmon. With such a loss a zero counts only if its width is under a fifth of its energy, and this one's width is 4.96 eV. The mean ε has no plasmon up to 24 eV.", "The mean ε₂ of the transitions between bands is already over 1 at 0.3 eV, the lowest energy that is looked at, so no onset is given.", "The absorption of a small sphere of it in water has no strong, clear peak between 0.5 and 5 eV, but rises to 98 μm² per μm³ by 5 eV. The sphere's plasmon needs ε₁ near −3.5 and a small ε₂."]}, "run_times": {"this_property": ["r²SCAN single point with independent-particle optics (9 atoms, 648 k-points, 169 bands, k·p interpolation between the k-points, spin-polarised): 5.2 min on 4 vCPUs (AMD EPYC)."]}}